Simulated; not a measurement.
{"formula": "MnGa2O4", "space_group": "I-4", "property": "magnetic ground state among collinear orders", "method": {"name": "r²SCAN+U (U = 1.7 eV on Mn)", "program": "dft", "known_error": "On oxides and halides with a U in our tests, it told rightly whether a magnet has a net moment or is an antiferromagnet in 158 of 184, missed measured ordered moments by 0.3 μB on average, and gave an order to 10 of 11 that really have none. Its competing phases and elements may have used any of our builds. Put on one zero, their energies agreed within 0.13 meV per atom in nine of ten, but about one magnetic run in fifty ended in another state."}, "notes": ["The moments are spins alone, and a site's is that within a sphere whose radius is about 0.4 of its atom's shortest bond.", "In our tests on oxides of divalent Mn or Ni, the gap in r²SCAN with a U was mostly too narrow, by up to 1.8 eV."], "caution": "Some of these results are doubtful; see the notes after them.", "structure": {"cell": {"a": 4.754, "c": 8.41}, "sites": [["Mn", "2a", 0, 0, 0], ["Ga", "2b", 0, 0, 0.5], ["Ga", "2c", 0, 0.5, 0.25], ["O", "8g", 0.1971, 0.2638, 0.3826]], "relaxed_in": "r²SCAN+U (U = 1.7 eV on Mn)", "starting_structure": "a calculated one from the Open Quantum Materials Database"}, "values": {"magnetic_order": "antiferromagnetic", "kind_of_order_is_decided_in_this_method": true, "net_moment_μB_per_formula_unit": 0.0, "site_moments_μB": {"Mn": [4.11, -4.11], "O": [0.03, -0.03]}, "list_of_orders": [{"order": "the ground state's order (spins opposed in half of the Mn–Mn pairs at 4.75 Å and half at 5.38 Å)", "energy_meV_per_magnetic_atom": -2.2}, {"order": "spins opposed in all of the Mn–Mn pairs at 4.75 Å and half at 5.38 Å", "energy_meV_per_magnetic_atom": -2.1}, {"order": "spins opposed in none of the Mn–Mn pairs at 4.75 Å and all at 5.38 Å", "energy_meV_per_magnetic_atom": -1.1}, {"order": "parallel spins", "energy_meV_per_magnetic_atom": 0}]}, "ground_state": {"method": "r²SCAN+U", "program": "dft", "energy_above_hull_meV_per_atom": 113}, "notes_on_the_results": {"notes": ["By their coarse meshes of k-points, the list's energies can be several meV off.", "The crystal lies 113 meV per atom above another structure of this formula, one built by analogy with a form of CoGa₂O₄, in space group Fd-3m.", "Spins are opposed in half of the Mn–Mn pairs at 4.75 Å and in half at 5.38 Å. The spins form alternating (101) layers, 4.1 Å apart.", "This is the lowest state found from four collinear starts. The list's distances and energies, per Mn, are from rougher runs with fewer k-points, on the structure relaxed from parallel spins. With the full k-points, and relaxed only where that promised a gain, this state lies 2.2 meV per Mn below parallel spins. Relaxing this order promised next to no gain, so its structure is the one to which the parallel start relaxed."]}}